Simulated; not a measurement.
{"formula": "CaCu2SiSe4", "space_group": "I-42m", "property": "lattice thermal conductivity", "of": {"temperature_K": 300}, "method": {"name": "harmonic phonons by finite displacements in r²SCAN", "program": "Our DFT code for the forces and phonopy 4.13 for the interpolation, with our own scripts for the force constants and sums", "known_error": "In our tests of r²SCAN, 11 of 136 crystals with a measured structure had an imaginary mode, and in 7 crystals whose lowest mode was at 20i to 73i cm⁻¹, VASP's lay within 9 cm⁻¹ of it."}, "notes": ["Wavevectors q are in the reciprocal axes of the conventional cell.", "The remaining notes are on the crystal's structure and ground state.", "r²SCAN puts Cu's and Ag's filled d levels too high, so such a compound's gap is typically 0.6 to 1.1 eV too narrow, and can close."], "caution": "Some of these results are doubtful; see the notes after them.", "structure": {"cell": {"a": 6.155, "c": 9.747}, "sites": [["Ca", "2a", 0, 0, 0], ["Cu", "4d", 0, 0.5, 0.25], ["Si", "2b", 0, 0, 0.5], ["Se", "8i", 0.2103, 0.2103, 0.3605]], "relaxed_in": "r²SCAN", "starting_structure": "a calculated one from the Alexandria database"}, "values": {"conductivity_W_per_m_K": null}, "ground_state": {"method": "r²SCAN", "program": "our DFT code", "energy_above_hull_meV_per_atom": 64, "magnetic_order": "none"}, "notes_on_the_results": {"notes": ["No conductivity was calculated, since the Boltzmann equation needs every phonon to be real.", "There are imaginary modes at 1 of the 4 wavevectors that were calculated. The lowest calculated mode is 43i cm⁻¹ at q = (1/2, 0, 1/2). It has 52% of its kinetic energy on Se and 44% on Ca. Ca moves furthest. So the crystal would distort at 0 K, unless zero-point motion prevents it. Heat can make such a structure stable, which harmonic phonons can't show."]}, "run_times": {"this_property": ["Our DFT code, r²SCAN single point, 11 runs (8 atoms, 128 k-points): 15 to 26 s each on 4 vCPUs (AMD EPYC), summing to 4.3 min.", "Our DFT code, r²SCAN single point, 24 runs (16 atoms, 64 k-points): 15 to 24 s each on 16 vCPUs (AMD EPYC), summing to 7.7 min.", "Our DFT code, r²SCAN DFPT permittivity and Born charges with their ground state (8 atoms, 75 k-points, further k-points of its own for the field's response): 64 s on 4 vCPUs (AMD EPYC).", "phonopy, phonon spectrum and thermal properties from given force constants (8 atoms): 2 s on 4 vCPUs (AMD EPYC).", "phonopy, phonon density of states from given force constants (8 atoms): 2 s on 4 vCPUs (AMD EPYC).", "Together these used 2.4 vCPU-hours."]}}